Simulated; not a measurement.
{"formula": "W6PCl17", "space_group": "C2", "property": "lattice thermal conductivity", "of": {"temperature_K": 300}, "method": {"name": "the phonons' Boltzmann equation with three-phonon, four-phonon and isotope scattering but none by spins, and wave-like tunnelling between branches, on forces from r²SCAN+U+rVV10", "program": "The DFT code, phono3py 4.13 and FourPhonon 1.3, with our own scripts for the force constants", "known_error": "In our test of r²SCAN+rVV10 near 300 K on 14 crystals of layers or chains, and none of molecules, it was typically a factor of 1.4 from the measured value, and mostly too high. None of those was a metal or a magnet, or held hydrogen."}, "notes": ["The crystal is taken as perfectly ordered, and any mixing of its elements on one kind of site, as in a solid solution, would usually lower the conductivity, and greatly if their masses differ widely.", "The conductivity is a mean over directions, for the perfect lattice as it is at 0 K, whether or not that survives to this temperature.", "The force constants were fitted to the forces in 70 randomly displaced supercells, with Born charges found by perturbation theory with PBEsol+U, on the crystal as relaxed in that, with a U of 6.2 eV on W.", "Across weak bonds the value is the least sure: in three layered crystals, other random supercells moved it by 11 to 24%, and the ratio of the best direction to the worst by up to 37%.", "The forces are those of the antiferromagnetic state that was calculated, at 0 K. Heat that the spins carry is left out, and so is their scattering of phonons. That scattering would lower the lattice's part, above all where the spins are disordered. In our test at 300 K, MnF₂, MnO and MnTe, and NiO and Fe₂O₃ with a U, came out at 0.7 to 1.4 times their measured conductivities, but Cr₂O₃ at 3.4 times.", "The strongest bonds set the cubic forces' share, which says little of a loosely held atom.", "The carriers' medians are weighted by the heat that each mode carries, and that of the free path needn't be the product of the other two. These medians follow whichever modes still carry the heat, so more scattering can raise them.", "The carriers' speed along a direction is only its part that way, and the figures that name no direction are of the mean.", "Branches are counted from the lowest at each wavevector.", "The phonons' mesh has 270 wavevectors, and a listed mode's share of the heat is that of all its equivalent wavevectors together. The modes nearest Γ also stand for the longer waves that the mesh misses, so their shares, and those of the lowest frequencies, depend on the mesh.", "Tunnelling between branches is in the conductivity, and is left out of the shares of the heat and of the medians.", "An element's sites are numbered in the order in which the structure lists them.", "The heat capacity and the diffusivity too are the vibrations' alone.", "Wavevectors q are in the reciprocal axes of the conventional cell.", "The values leave out spin–orbit coupling.", "The remaining notes are on the crystal's structure and ground state.", "The crystal's structure is within 0.1 Å of space group Imm2.", "The magnetic orders were compared without spin–orbit coupling, which is strong on W, and can change which is lowest.", "r²SCAN+U+rVV10 can choose the wrong magnetic order, or give one to a crystal that really has none.", "With a U, an order of the d orbitals can distort a crystal far more than it really does."], "caution": "The crystal's structure or ground state is in some doubt; see the notes after the results.", "structure": {"cell": {"a": 17.694, "b": 9.91, "c": 7.013, "beta": 113.08}, "sites": [["W", "4c", 0.0003, 0, 0.2308], ["W", "4c", 0.0871, 0.4127, 0.088], ["W", "4c", 0.1509, 0.1382, 0.1486], ["P", "2a", 0, 0.1921, 0], ["Cl", "2a", 0, 0.816, 0], ["Cl", "2b", 0, 0.1617, 0.5], ["Cl", "2b", 0, 0.8321, 0.5], ["Cl", "4c", 0.0005, 0.5162, 0.7531], ["Cl", "4c", 0.1477, 0.9683, 0.3961], ["Cl", "4c", 0.1479, 0.9699, 0.8978], ["Cl", "4c", 0.1682, 0.3054, 0.42], ["Cl", "4c", 0.1684, 0.3078, 0.9147], ["Cl", "4c", 0.1726, 0.6023, 0.1712], ["Cl", "4c", 0.2075, 0.6198, 0.7059]], "relaxed_in": "r²SCAN+U+rVV10 (U = 3 eV on W)", "starting_structure": "a calculated one from the Materials Project"}, "values": {"conductivity_W_per_m_K": 0.75, "conductivity_by_axis_W_per_m_K": {"a": 0.75, "b": 0.5, "c": 1.1}, "principal_conductivities_W_per_m_K": [0.5, 0.7, 1.1], "isotopically_pure_conductivity_W_per_m_K": 0.76, "conductivity_in_100_nm_grains_W_per_m_K": 0.58, "conductivity_by_axis_within_one_100_nm_grain_W_per_m_K": {"a": 0.56, "b": 0.38, "c": 0.84}, "frequency_below_which_heat_is_carried_in_100_nm_grains_cm-1": {"50%": 23, "90%": 56}, "percent_of_heat_by_the_lowest_three_branches_in_100_nm_grains": 77, "lattice_thermal_diffusivity_mm2_per_s": 0.47, "isochoric_heat_capacity_MJ_per_m3_K": 1.61, "heat_carriers": {"median_free_path_nm": 28, "median_speed_km_per_s": 1.3, "median_lifetime_ps": 19, "percent_of_heat_capacity_that_carries_half_the_heat": 0.57}, "heat_carriers_along_the_best_direction": {"median_speed_km_per_s": 1.0, "median_lifetime_ps": 13, "percent_of_heat_capacity_that_carries_half_the_heat": 0.63}, "heat_carriers_along_the_worst_direction": {"median_speed_km_per_s": 0.9, "median_lifetime_ps": 21, "percent_of_heat_capacity_that_carries_half_the_heat": 0.18}, "frequency_below_which_heat_is_carried_cm-1": {"50%": 20, "90%": 47}, "percent_of_heat_by_frequency_cm-1": {"0 to 20": 50, "20 to 40": 35, "40 to 60": 8, "60 to 80": 1, "80 to 100": 1, "100 to 120": 1, "over 120": 4}, "percent_of_heat_by_branch": {"1": 25, "2": 29, "3": 29, "4": 5, "5": 2, "6": 3, "7 to 72": 7}, "modes_that_carry_the_most_heat": [{"branch": 3, "at": "q = (0, 0, 1/9)", "equivalent_wavevectors": 2, "frequency_cm-1": 15, "speed_km_per_s": 2.5, "lifetime_ps": 36, "percent_of_heat": 2.9}, {"branch": 2, "at": "q = (0, 0, 1/9)", "equivalent_wavevectors": 2, "frequency_cm-1": 8, "speed_km_per_s": 1.6, "lifetime_ps": 77, "percent_of_heat": 2.6}, {"branch": 3, "at": "q = (1/3, 0, 0)", "equivalent_wavevectors": 2, "frequency_cm-1": 17, "speed_km_per_s": 2.3, "lifetime_ps": 32, "percent_of_heat": 2.6}, {"branch": 3, "at": "q = (0, 1/5, 0)", "equivalent_wavevectors": 2, "frequency_cm-1": 16, "speed_km_per_s": 2.2, "lifetime_ps": 30, "percent_of_heat": 2.5}, {"branch": 3, "at": "q = (1/3, 0, −1/9)", "equivalent_wavevectors": 2, "frequency_cm-1": 16, "speed_km_per_s": 2.3, "lifetime_ps": 31, "percent_of_heat": 2.4}, {"branch": 2, "at": "q = (1/3, 0, −1/9)", "equivalent_wavevectors": 2, "frequency_cm-1": 12, "speed_km_per_s": 1.8, "lifetime_ps": 51, "percent_of_heat": 2.4}, {"branch": 3, "at": "q = (0, 1/5, 1/9)", "equivalent_wavevectors": 4, "frequency_cm-1": 20, "speed_km_per_s": 2.0, "lifetime_ps": 21, "percent_of_heat": 2.1}, {"branch": 3, "at": "q = (1/3, 1/5, 0)", "equivalent_wavevectors": 4, "frequency_cm-1": 23, "speed_km_per_s": 2.0, "lifetime_ps": 20, "percent_of_heat": 2.1}], "heat_capacity_weighted_anharmonic_linewidth_percent_of_frequency": 2.0, "cubic_forces_at_classical_thermal_displacements_percent_of_harmonic": 18, "four_phonon_percent_of_heat_carrying_phonons_scattering": 10, "tunnelling_percent_of_conductivity": 11}, "ground_state": {"method": "r²SCAN+U+rVV10", "program": "dft", "energy_above_hull_meV_per_atom": 137, "magnetic_order": "antiferromagnetic"}, "notes_on_the_results": {"notes": ["The direction of the lowest principal value lies along b.", "The conductivity would be 11% higher without four-phonon scattering, and 1% lower in the relaxation-time approximation.", "Our own correction for the longest sound waves, which phono3py's mesh samples poorly, gives 15% of the conductivity.", "The grains' walls are taken to scatter every phonon. The conductivity in grains includes 0.08 W/(m K) of tunnelling, which was calculated again with the walls' scattering added to the modes' widths. The values by axis within one grain include tunnelling.", "Tunnelling isn't calculated again for the mean values without four-phonon scattering and with one isotope of each element, but is held at 0.08 W/(m K).", "By the fitted force constants, the lowest optical mode at Γ is 39 cm⁻¹, with 52% of its kinetic energy on W (26% on W3 and 19% on W2) and 48% on Cl (11% on Cl10); and the lowest mode of the waves that double the cell, at q = (1/2, 1/2, 0), is 19 cm⁻¹, moving the atoms mostly along c, with 64% of its kinetic energy on W (30% on W1 and 24% on W3) and 34% on Cl. Under 40 cm⁻¹ the fit can be off by tens of cm⁻¹, and can hide a weak instability. A mode can be low because its atoms are heavy, so these shares needn't show which atom is held most loosely.", "A separate calculation of its harmonic spectrum, by frozen waves, found no imaginary mode at its own wavevectors.", "The remaining notes are on the crystal's structure and ground state.", "The crystal's relaxation began in space group Imm2 with 24 atoms in the primitive cell, and didn't keep that symmetry.", "The lowest calculated mixture of competing phases rests on the fitted energy of W, with which that metal's compounds are usually off by 0.1 eV for each of its atoms, and seldom by over 0.3. Alloys and other metal-rich compounds of W are left out in r²SCAN+U+rVV10, and one of them might lower the mixture.", "A U works against bonds between atoms of Mo or W, and favours moments in their place. In this crystal, atoms of Mo or W have moments, and their polyhedra share edges or faces. Not all such neighbours really bond. But if these do, their moments, their couplings and the gap may be false, and a form with shorter bonds may be more stable.", "The gap in r²SCAN+U+rVV10 may be too narrow, but a U on Mo or W can also open a gap in a crystal that is really a metal."]}, "run_times": {"this_property": ["Drawing of randomly displaced supercells: 7 s on 4 vCPUs (AMD EPYC).", "r²SCAN+U+rVV10 single point, 72 runs (spin-polarised): from 53 s (144 atoms, 2 k-points) to 11 min (240 atoms, 4 k-points) on 16 vCPUs, summing to 3.7 h.", "r²SCAN+U+rVV10 single point, 2 runs (240 atoms, 2×2×2 k-mesh, spin-polarised): 6.6 to 7.7 min each on 32 vCPUs (AMD EPYC).", "PBEsol+U single point, 2 runs (48 atoms, 12 k-points, spin-polarised): 22 to 24 s each on 16 vCPUs (AMD EPYC).", "PBEsol+U search for the lowest filling of the orbitals (48 atoms, 4 k-points, spin-polarised, light settings): 2.1 min on 16 vCPUs (AMD EPYC).", "PBEsol+U relaxation, 2 runs (48 atoms, spin-polarised): 70 s (32 k-points, 2 steps) and 2.0 min (18 k-points, 11 steps) on 16 vCPUs (AMD EPYC).", "PBEsol+U single point with band energies, 3 runs (48 atoms, 32 k-points, spin-polarised): from 98 s (bands at 15 k-points) to 2.4 min (bands at 52 k-points) on 16 vCPUs (AMD EPYC), summing to 6.3 min.", "PBEsol+U DFPT permittivity and Born charges with their ground state (48 atoms, 3×3×3 k-mesh, further k-points of its own for the field's response, spin-polarised): 15 min on 16 vCPUs (AMD EPYC).", "phono3py and FourPhonon, phonon Boltzmann transport with three-phonon scattering and randomly sampled four-phonon processes, after a fit of force constants to given forces (24 atoms, 270 three-phonon q-points): 22 min on 16 vCPUs (Intel Xeon).", "Together these used 79 vCPU-hours."]}}